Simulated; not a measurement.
{"formula": "FeRh3", "space_group": "I4/mmm", "property": "orbital make-up of the electronic states", "method": {"name": "r²SCAN, with Löwdin's projections of the states", "program": "our DFT code", "known_error": "In our tests on 61 crystals, our DFT code and VASP agreed within 0.05 eV on a centre and 1 point on a share nine times in ten, but another choice of orbitals often changes a share by 10 to 60% of itself, and typically moves a centre by 0.1 eV, or by 0.3 for an early metal's d and 0.7 for a metal's p."}, "notes": ["Our DFT code projects the states on free atoms' orbitals, made orthogonal by Löwdin's method, and our own script averages over energy, so counts and shares are approximate.", "A shell's centre is the mean energy of the middle 80% of its filled states, over all its element's atoms, and its marks are the means around their 10% and 90% points. Its count includes its share of the bonds, so a formally empty shell has one too.", "Energies are from the Fermi level, and states are counted down to −12 eV. A shell may have gaps between its marks, so its centre is a mean and needn't be a level. Weight in a distant band can pull a mark far out, and the centre too.", "Densities of states are of both spins, and are converged to about 5%, except beside narrow peaks and in dips. Those at the Fermi level are averaged over about 0.1 eV, so beside a steep edge they take in its tail.", "The rest of the states lies in shells that aren't named, such as most elements' outer s, or in no orbital, as between the atoms. Most metals' empty p shells aren't projected on, so their neighbours' counts and shares take in part of that weight.", "The remaining notes are on the crystal's structure and ground state.", "r²SCAN puts the magnetic metals Cr, Fe and Co too low in energy beside many of their compounds, so one that has been made can seem unstable, most of all where that element is among its competing phases.", "r²SCAN can give a metal moments that are too large, or that the real one lacks, and can choose the wrong order."], "values": {"filled_shells": {"Fe 3d": {"electrons_per_atom": 6.4, "centre_eV": -3.67, "lower_mark_eV": -5.4, "upper_mark_eV": -1.0}, "Rh 4d": {"electrons_per_atom": 8.3, "centre_eV": -2.88, "lower_mark_eV": -5.3, "upper_mark_eV": -0.6}}, "states_at_the_fermi_level_per_eV_per_atom": 0.85, "mean_states_per_eV_per_atom_in_ranges_from_the_fermi_level": {"−1.5 to 0 eV": 1.33, "−0.3 to 0 eV": 0.93, "0 to 0.3 eV": 0.75, "0 to 1.5 eV": 1.06}, "shares_at_the_fermi_level_percent": {"Rh 4d": 77, "Fe 3d": 13, "the rest": 10}, "states_at_the_fermi_level_per_eV_per_atom_of_its_element": {"Fe 3d": 0.44, "Rh 4d": 0.87}}, "structure": {"cell": {"a": 3.779, "c": 15.119}, "sites": [["Fe", "4e", 0, 0, 0.1239], ["Rh", "4c", 0, 0.5, 0], ["Rh", "4d", 0, 0.5, 0.25], ["Rh", "4e", 0, 0, 0.3744]], "relaxed_in": "r²SCAN", "starting_structure": "a calculated one from the Alexandria database"}, "ground_state": {"method": "r²SCAN", "program": "our DFT code", "energy_above_hull_meV_per_atom": 23, "magnetic_order": "antiferromagnetic"}, "notes_on_the_results": {"notes": ["Within 1.5 eV of the Fermi level the density of states, per eV and atom and averaged over about 0.1 eV, is highest (1.63) at −0.75 eV. Within 1.5 eV of the Fermi level it is lowest (0.74) at +0.20 eV."]}, "run_times": {"this_property": ["Our DFT code, r²SCAN single point with density of states (16 atoms, 243 k-points, 1,445-point k-mesh for the density of states, spin-polarised): 46 s on 16 vCPUs (AMD EPYC)."]}}